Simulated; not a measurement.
{"formula": "BaLaCrO4", "space_group": "I4mm", "property": "lattice thermal conductivity", "of": {"temperature_K": 300}, "method": {"name": "the phonons' Boltzmann equation with three-phonon, four-phonon and isotope scattering but none by spins, and wave-like tunnelling between branches, on forces from r²SCAN+U", "program": "The DFT code, phono3py 4.13 and FourPhonon 1.3, with our own scripts for the force constants", "known_error": "In our test of r²SCAN near 300 K on 44 crystals that are bonded in three dimensions, it lay typically 13% above single crystals' measured values and 50% above polycrystals', and one in ten was off by a factor of 2. None of those was a metal or a magnet, or held hydrogen."}, "notes": ["The crystal is taken as perfectly ordered, and any mixing of its elements on one kind of site, as in a solid solution, would usually lower the conductivity, and greatly if their masses differ widely.", "The conductivity is a mean over directions, for the perfect lattice as it is at 0 K, whether or not that survives to this temperature.", "The force constants were fitted to the forces in 72 randomly displaced supercells, with Born charges found by perturbation theory with PBEsol+U, on the crystal as relaxed in that, with a U of 2.8 eV on Cr.", "The strongest bonds set the cubic forces' share, which says little of a loosely held atom.", "The carriers' medians are weighted by the heat that each mode carries, and that of the free path needn't be the product of the other two. These medians follow whichever modes still carry the heat, so more scattering can raise them.", "Branches are counted from the lowest at each wavevector.", "The phonons' mesh has 1,690 wavevectors, and a listed mode's share of the heat is that of all its equivalent wavevectors together. The modes nearest Γ also stand for the longer waves that the mesh misses, so their shares, and those of the lowest frequencies, depend on the mesh. The four-phonon rates are sampled at random, so the lifetime and share of a mode that is scattered mostly that way can be far off.", "Tunnelling between branches is in the conductivity, and is left out of the shares of the heat and of the medians.", "An element's sites are numbered in the order in which the structure lists them.", "The heat capacity and the diffusivity too are the vibrations' alone.", "Wavevectors q are in the reciprocal axes of the conventional cell.", "The remaining notes are on the crystal's structure and ground state.", "In our tests on oxides, the gap in r²SCAN with a U missed measured ones by 0.5 eV on average, and was about as often too wide as too narrow.", "r²SCAN+U can choose the wrong magnetic order, or give one to a crystal that really has none."], "structure": {"cell": {"a": 3.934, "c": 12.773}, "sites": [["Ba", "2a", 0, 0, 0], ["La", "2a", 0, 0, 0.2829], ["Cr", "2a", 0, 0, 0.645], ["O", "2a", 0, 0, 0.4738], ["O", "2a", 0, 0, 0.8008], ["O", "4b", 0, 0.5, 0.1547]], "relaxed_in": "r²SCAN+U (U = 1 eV on Cr)", "starting_structure": "a calculated one from the Alexandria database"}, "values": {"conductivity_W_per_m_K": 4.0, "conductivity_by_axis_W_per_m_K": {"a": 4.4, "b": 4.4, "c": 3.3}, "isotopically_pure_conductivity_W_per_m_K": 4.0, "conductivity_in_100_nm_grains_W_per_m_K": 2.8, "conductivity_by_axis_within_one_100_nm_grain_W_per_m_K": {"a": 3.0, "b": 3.0, "c": 2.2}, "frequency_below_which_heat_is_carried_in_100_nm_grains_cm-1": {"50%": 78, "90%": 348}, "percent_of_heat_by_the_lowest_three_branches_in_100_nm_grains": 61, "lattice_thermal_diffusivity_mm2_per_s": 1.7, "isochoric_heat_capacity_MJ_per_m3_K": 2.43, "heat_carriers": {"median_free_path_nm": 36, "median_speed_km_per_s": 3.1, "median_lifetime_ps": 10, "percent_of_heat_capacity_that_carries_half_the_heat": 0.52}, "frequency_below_which_heat_is_carried_cm-1": {"50%": 53, "90%": 299}, "percent_of_heat_by_frequency_cm-1": {"0 to 50": 43, "50 to 100": 30, "100 to 150": 10, "150 to 200": 2, "200 to 250": 2, "250 to 300": 3, "300 to 350": 4, "350 to 400": 4, "over 400": 3}, "percent_of_heat_by_branch": {"1": 23, "2": 28, "3": 22, "4": 3, "5": 6, "6": 1, "7 to 21": 17}, "modes_that_carry_the_most_heat": [{"branch": 3, "at": "q = (1/13, 0, 0)", "equivalent_wavevectors": 4, "frequency_cm-1": 41, "speed_km_per_s": 6.1, "lifetime_ps": 36, "percent_of_heat": 7.0}, {"branch": 1, "at": "q = (1/13, 0, 0)", "equivalent_wavevectors": 4, "frequency_cm-1": 21, "speed_km_per_s": 3.2, "lifetime_ps": 93, "percent_of_heat": 5.1}, {"branch": 3, "at": "q = (1/13, 0, 1/5)", "equivalent_wavevectors": 8, "frequency_cm-1": 50, "speed_km_per_s": 5.9, "lifetime_ps": 17, "percent_of_heat": 5.0}, {"branch": 2, "at": "q = (1/13, 1/13, 1/5)", "equivalent_wavevectors": 8, "frequency_cm-1": 38, "speed_km_per_s": 3.4, "lifetime_ps": 36, "percent_of_heat": 3.1}, {"branch": 1, "at": "q = (0, 0, 1/5)", "equivalent_wavevectors": 2, "frequency_cm-1": 16, "speed_km_per_s": 3.1, "lifetime_ps": 140, "percent_of_heat": 2.7}, {"branch": 2, "at": "q = (0, 0, 1/5)", "equivalent_wavevectors": 2, "frequency_cm-1": 16, "speed_km_per_s": 3.1, "lifetime_ps": 140, "percent_of_heat": 2.7}, {"branch": 2, "at": "q = (1/13, 1/13, 0)", "equivalent_wavevectors": 4, "frequency_cm-1": 34, "speed_km_per_s": 3.4, "lifetime_ps": 51, "percent_of_heat": 2.6}, {"branch": 1, "at": "q = (1/13, 0, 1/5)", "equivalent_wavevectors": 8, "frequency_cm-1": 27, "speed_km_per_s": 3.1, "lifetime_ps": 28, "percent_of_heat": 2.4}], "heat_capacity_weighted_anharmonic_linewidth_percent_of_frequency": 3.7, "cubic_forces_at_classical_thermal_displacements_percent_of_harmonic": 13, "four_phonon_percent_of_heat_carrying_phonons_scattering": 16, "tunnelling_percent_of_conductivity": 8}, "ground_state": {"method": "r²SCAN+U", "program": "dft", "energy_above_hull_meV_per_atom": 6, "magnetic_order": "antiferromagnetic"}, "notes_on_the_results": {"notes": ["The forces are those of the antiferromagnetic state that was calculated, at 0 K. Its spins then have less symmetry than the crystal, so the fit averages the force constants over their domains, and misses the harmonic forces by 1.0%. Heat that the spins carry is left out, and so is their scattering of phonons. That scattering would lower the lattice's part, above all where the spins are disordered. In our test at 300 K, MnF₂, MnO and MnTe, and NiO and Fe₂O₃ with a U, came out at 0.7 to 1.4 times their measured conductivities, but Cr₂O₃ at 3.4 times.", "The conductivity would be 23% higher without four-phonon scattering, and 1% lower in the relaxation-time approximation.", "Our own correction for the longest sound waves, which phono3py's mesh samples poorly, gives 14% of the conductivity.", "The grains' walls are taken to scatter every phonon. The conductivity in grains includes 0.31 W/(m K) of tunnelling, which was calculated again with the walls' scattering added to the modes' widths. The values by axis within one grain include tunnelling.", "Tunnelling isn't calculated again for the mean values without four-phonon scattering and with one isotope of each element, but is held at 0.31 W/(m K).", "By the fitted force constants, the lowest optical mode at Γ is 96 cm⁻¹, moving the atoms mostly perpendicular to c, with 59% of its kinetic energy on La and 31% on Ba; and the lowest mode of the waves that double the cell, at q = (1/2, 1/2, 0), is 48 cm⁻¹, moving the atoms mostly perpendicular to c, with 52% of its kinetic energy on La and 46% on O (33% on O2 and 12% on O3). A mode can be low because its atoms are heavy, so these shares needn't show which atom is held most loosely.", "A separate calculation of its harmonic spectrum, by frozen waves, found no imaginary mode at its own wavevectors."]}, "run_times": {"this_property": ["Drawing of randomly displaced supercells: 1 s on 4 vCPUs (AMD EPYC).", "r²SCAN+U single point, 76 runs (spin-polarised): from 11 s (42 atoms, 6 k-points) to 47 s (70 atoms, 12 k-points) on 16 vCPUs (AMD EPYC), summing to 24 min.", "PBEsol+U single point, 2 runs (14 atoms, spin-polarised): 12 s (48 k-points) and 20 s (200 k-points) on 4 vCPUs (AMD EPYC).", "PBEsol+U relaxation (14 atoms, 48 k-points, spin-polarised, 7 steps): 30 s on 4 vCPUs (AMD EPYC).", "PBEsol+U single point with band energies (14 atoms, 200 k-points, bands at 59 k-points, spin-polarised): 15 s on 16 vCPUs (AMD EPYC).", "PBEsol+U single point with band energies (14 atoms, 200 k-points, bands at 15 k-points, spin-polarised): 24 s on 4 vCPUs (AMD EPYC).", "PBEsol+U DFPT permittivity and Born charges with their ground state (14 atoms, 96 k-points, further k-points of its own for the field's response, spin-polarised): 44 s on 16 vCPUs (AMD EPYC).", "phono3py and FourPhonon, phonon Boltzmann transport with three-phonon scattering and randomly sampled four-phonon processes, after a fit of force constants to given forces (7 atoms, 1,690 three-phonon q-points): 8.3 min on 16 vCPUs (AMD EPYC).", "Together these used 8.9 vCPU-hours."]}}